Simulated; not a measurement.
{"formula": "Ge19P4Br4", "space_group": "P-43n", "property": "band gap", "method": {"name": "HSE06, without phonons or spin–orbit coupling, but for the values that name the coupling", "program": "dft", "known_error": "In our tests on 150 semiconductors to which it gave 1 to 4 eV, HSE06 missed the measured gap by 0.3 eV on average, and was up to about 1 eV too narrow in ionic ones."}, "notes": ["HSE06's band edges were sought on its k-mesh, at points where the ground state's bands lie at or near their edges, and where its own levels pointed to a narrower gap. So a place that symmetry doesn't fix is usually taken from those bands, and is only rough.", "Coordinates of k are in the reciprocal axes of the conventional cell."], "structure": {"cell": {"a": 10.456}, "sites": [["Ge", "6c", 0.25, 0.5, 0], ["Ge", "8e", 0.1851, 0.1851, 0.1851], ["Ge", "24i", 0.0015, 0.1185, 0.6929], ["P", "8e", 0.3158, 0.3158, 0.3158], ["Br", "2a", 0, 0, 0], ["Br", "6d", 0.25, 0, 0.5]], "relaxed_in": "r²SCAN", "starting_structure": "a calculated one from the Materials Project"}, "values": {"band_gap_eV": 2.28, "gap_type": "indirect", "valence_top_at": "near k = (0.25, 0.25, 0)", "conduction_bottom_at": "near k = (0.5, 0.5, 0.17)", "least_direct_gap_eV": 2.36, "least_direct_gap_at": "near k = (0.5, 0.5, 0.17)", "band_gap_with_spin_orbit_eV": 2.23}, "ground_state": {"method": "r²SCAN", "program": "dft", "energy_above_hull_meV_per_atom": 0, "band_gap_eV": 1.89, "magnetic_order": "none"}, "notes_on_the_results": {"notes": ["At their nearest, the two edges' k-points lie 0.23 Å⁻¹ apart.", "The gap with spin–orbit coupling is HSE06's, less the 0.05 eV that the coupling takes from the gap in r²SCAN on this structure."]}, "run_times": {"this_property": ["HSE06 single point with band energies (54 atoms, 4 k-points, bands at 5 k-points): 2.2 min on 32 vCPUs (Intel Xeon).", "r²SCAN+SOC single point with band energies (54 atoms, 3×3×3 k-mesh, with a search for the band edges over many further k-points): 20 min on 16 vCPUs (Intel Xeon).", "Together these used 6.4 vCPU-hours.", "Of these, the runs added for a study of the band edges with spin–orbit coupling (methods run: r²SCAN+SOC) used 5.3 vCPU-hours.", "A calculation may also rest on runs that weren't added for it."]}}